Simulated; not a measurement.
{"formula": "Hg(HF)2(AsF6)2", "space_group": "P-1", "property": "electric field gradients and quadrupole couplings", "method": {"name": "r²SCAN+rVV10", "program": "dft", "known_error": "These runs use's own PAW data, which differ from the ground state's."}, "notes": ["The gradients are for atoms at rest. Vzz is the tensor's principal value of largest size. A coupling is the size of eQVzz/h, for the isotope's tabulated quadrupole moment Q (Stone, IAEA, INDC(NDS)-0833, 2021). A site's number counts its element's sites in the structure's order.", "Spin–orbit coupling is left out, which can move the gradients at and beside Hg. In our tests it moved some heavy elements' by next to nothing, and Bi's in Bi₂Se₃ by over half.", "We haven't compared a gradient at Hg with measurement, so the known error doesn't cover it.", "Our tests had no ²H.", "The remaining notes are on the crystal's structure and ground state.", "The gap of a halide in r²SCAN+rVV10 is typically 25 to 35% too narrow, by our tests.", "With spin–orbit coupling a gap in r²SCAN+rVV10 is usually too narrow, so it needn't be nearer the real one than the gap without."], "caution": "The crystal's structure or ground state is in some doubt; see the notes after the results.", "structure": {"cell": {"a": 4.847, "b": 6.944, "c": 7.449, "alpha": 93.14, "beta": 77.3, "gamma": 77.71}, "sites": [["Hg", "1a", 0, 0, 0], ["As", "2i", 0.3791, 0.3098, 0.258], ["H", "2i", 0.0706, 0.3502, 0.8153], ["F", "2i", 0.0821, 0.4265, 0.1706], ["F", "2i", 0.178, 0.2169, 0.8141], ["F", "2i", 0.1601, 0.3041, 0.4682], ["F", "2i", 0.3128, 0.0793, 0.1813], ["F", "2i", 0.3145, 0.8251, 0.6822], ["F", "2i", 0.3961, 0.7048, 0.9678], ["F", "2i", 0.4471, 0.5328, 0.3147]], "relaxed_in": "r²SCAN+rVV10", "starting_structure": "a measured one from the Crystallography Open Database"}, "values": {"sites": {"Hg": {"Vzz_1e21_V_per_m2": -10.7, "asymmetry": 0.73, "Vzz_axis": "towards a neighbouring F", "isotope": "201Hg", "quadrupole_coupling_size_MHz": 101, "highest_NQR_line_MHz": 54.5}, "As": {"Vzz_1e21_V_per_m2": 2.81, "asymmetry": 0.73, "isotope": "75As", "quadrupole_coupling_size_MHz": 21.1, "highest_NQR_line_MHz": 11.5}, "H": {"Vzz_1e21_V_per_m2": 3.19, "asymmetry": 0.02, "isotope": "2H", "quadrupole_coupling_size_MHz": 0.22, "highest_NQR_line_MHz": 0.166}, "F1": {"Vzz_1e21_V_per_m2": 18.7, "asymmetry": 0.22}, "F2": {"Vzz_1e21_V_per_m2": 20.7, "asymmetry": 0.39}, "F3": {"Vzz_1e21_V_per_m2": 21.6, "asymmetry": 0.01}, "F4": {"Vzz_1e21_V_per_m2": 18.6, "asymmetry": 0.24}, "F5": {"Vzz_1e21_V_per_m2": 18.7, "asymmetry": 0.24}, "F6": {"Vzz_1e21_V_per_m2": 17.5, "asymmetry": 0.34}, "F7": {"Vzz_1e21_V_per_m2": 21.1, "asymmetry": 0.03}}}, "ground_state": {"method": "r²SCAN+rVV10", "program": "dft", "energy_above_hull_meV_per_atom": 1, "magnetic_order": "none"}, "notes_on_the_results": {"notes": ["The remaining notes are on the crystal's structure and ground state.", "The crystal's relaxation moved far from the starting structure.", "Its volume ends 6% smaller than in the measured structure from which it began. The calculation leaves out thermal and zero-point expansion."]}, "run_times": {"this_property": ["r²SCAN+rVV10 single point with electric field gradients (19 atoms, 192 k-points): 1.7 min on 4 vCPUs (Intel Xeon)."]}}